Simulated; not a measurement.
{"film": "amorphous In–Ga–Zn oxide (In:Ga:Zn = 1:3:2)", "defect": "one added H", "method": "Plane-wave PAW DFT in VASP 6.6.1, with the potentials In_d, Ga_d_GW, Zn, O and H, at 450 eV, in a periodic amorphous cell of about 72 metal atoms, made self-consistent at the one k-point (¼, ¼, ¼). Each run begins with a rough one in PBEsol, which in a charged cell gives a BRMIX warning, as it starts from neutral atoms. Every run is a single point at a structure that r²SCAN relaxed in our DFT code, in a cell that a learned potential had quenched. A defect's structure is a minimum from a search about one site. It needn't be the lowest there, nor its charge the stable one. The cell has one defect for about 100 O, and a uniform background cancels any charge. Its O are matched to the perfect film's by the least movement, which also names any vacant site, and a distance from the defect is from the nearest of that site and its H. r²SCAN and LAK are meta-GGAs, and HSE06 is a screened hybrid. A shift is a core electron's binding energy, as XPS sees it, less its element's mean in the perfect cell. An initial-state shift has no hole, and is that of the depth of r²SCAN's 1s level, for the metals too. A shift with the hole comes from the cost in total energy of taking an electron from one atom's O 1s, In 3d, Ga 2p or Zn 2p shell and out of the cell, while the valence electrons relax, without spin, and the atoms and the other core electrons are held. That cost less the 1s level's depth is set against its mean over eight O, or two atoms of that metal, drawn at random from the perfect cell, and the difference is added to the initial-state shift. A defect's cell is aligned with the perfect one on the levels of the half of the atoms that lie furthest from the defect. The atoms described are any hydroxyl's O, the nearest metal to any H on metal and, where electrons are trapped, the nearby metal or pair of metals whose spheres gain most s electrons in r²SCAN. Beside an H, those must also match the metals that hold the electrons in our DFT code. If that leaves no O or no metal, the most changed one is added, which is that within 4 Å whose 1s level the defect moves most, up or down. In, Ga and Zn count as bonded to O within 2.65, 2.35 and 2.5 Å, and to H within 2.45, 2.2 and 2.25, and H to O within 1.3.", "film's_making": "The film is modelled by 8 cubic, periodic and stoichiometric cells of 168 atoms, with no surface and no hydrogen of their own. A learned potential cooled each from a melt, at 10 K/ps from 1,900 to 700 K, at no pressure. r²SCAN relaxed the cells to zero pressure, though a cube keeps a shear stress of about 1 GPa, and aged them: it put a vacancy (neutral, and +2) or a proton at each O, or a hydride beside each metal atom, relaxed, undid that and relaxed again, and kept any form that was over 0.04 eV lower with no O–O or metal–metal bond. A wider search can still find lower ones. A sputtered or ALD film isn't made so, and its structure may differ.", "known_errors": "An initial-state shift can have the wrong sign beside a defect: in our first 450 or so defects, r²SCAN's hole added 0.4 to 1.0 eV at a hydroxyl, and took 0.3 to 1.0 eV from a metal with trapped electrons, 0.2 ± 0.1 from a hydride's metal and 0.1 ± 0.2 from an O beside a vacancy. Beside a charged defect that was alone, with no free carriers, the shifts would be roughly 0.2 eV higher for each positive charge and lower for each negative one, which can be 100% of them, and that isn't added. The few drawn atoms leave the zero of the shifts with a hole unsure by about 0.04 eV, or 8% of a shift of 0.5 eV. In five defects' cells, a cutoff of 600 eV or four k-points moved r²SCAN's shifts by at most 0.01 eV, or 2% of their mean size. Between gases, such shifts were within about 5% of those of PySCF with all electrons, though each metal had only two or three gases. No larger cell was tried, and no second code has repeated a film.", "lab_check": "Against hydroxyls' measured O 1s shifts in eight crystalline hydroxides and oxyhydroxides, r²SCAN's were 14% (0.16 eV) off on average, mostly too small, which passes our bar of 25%. LAK's and HSE06's were 12% off. In amorphous InGaZnO₄, ZnGa₂O₄ and ZnAl₂O₄, seven separations of O 1s from a metal's line, less the same in that metal's own oxide, were 92% (0.23 eV) off in r²SCAN, which misses that bar, though the sources themselves scatter by 0.1 to 0.3 eV. The shifts of metal–metal bonds in GaSe and InSe had the right sign and were 33% too small, but are too few for a test. No shift at a vacancy or a hydride was checked.", "series": "XPS shifts: added H atoms in amorphous In–Ga–Zn oxide (In:Ga:Zn = 1:3:2)", "cell": {"name": "cell 2, site 167", "atoms_with_no_defect": "In12 Ga36 Zn24 O96", "side_Å": 12.81, "film's_density_g/cm³": 5.48}, "charge": "+1", "hydrogen_is": "a hydroxyl", "atoms_within_4_Å_of_the_defect_or_described_below,_by_their_numbers_in_this_cell,_xyz_in_Å": "H 168: 0.00 0.00 0.00; O 96: 0.12 -0.03 -1.01; O 165: -0.10 0.06 1.62; Ga 28: 1.89 0.72 -1.43; O 128: 1.64 1.93 0.11; Zn 71: 0.17 -1.91 -1.69; Zn 52: -1.65 1.27 1.57; Zn 64: -1.53 0.67 -2.06; Zn 67: 1.54 0.99 1.97; Ga 24: 0.17 -1.71 2.16; O 73: 1.63 -2.10 1.09; O 137: -2.93 0.01 0.73; O 167: -1.65 2.41 -1.41; O 157: -1.34 -2.61 1.68; In 4: -0.02 3.39 -0.38; O 121: 1.69 -1.29 -2.71; O 86: -2.55 -1.00 -2.22; O 82: 3.40 -0.21 -0.97; Ga 13: -2.91 -1.70 1.38; O 132: -1.26 3.18 1.34; O 114: -0.13 -3.68 -0.95", "atoms": [{"line": "O 1s of atom 96", "is": "a hydroxyl's O", "neighbours_(and_how_many_O_each_metal_has)": "Ga at 1.97 Å (4 O), Zn at 2.00 Å (4 O), Zn at 2.08 Å (4 O); H at 1.013 Å", "from_the_defect_Å": 1.01, "in_the_perfect_film": "Ga at 1.85 Å (4 O), Zn at 1.92 Å (4 O), Zn at 1.93 Å (4 O)", "moved_from_there_Å": 0.09, "initial-state_shift_in_r²SCAN_eV": 1.22, "of_which_the_change_from_the_perfect_film_eV": 1.72, "shift_with_the_hole_eV": {"r²SCAN": 1.64, "LAK": 1.74, "HSE06": 1.66}}, {"line": "Zn 2p of atom 64", "is": "the most changed metal within 4 Å", "neighbours": "O at 1.87, 1.96, 2.05 and 2.08 Å; nearest metal Ga at 2.79 Å", "from_the_defect_Å": 2.65, "in_the_perfect_film": "O at 1.89, 1.93, 2.01 and 2.07 Å; nearest metal Ga at 2.79 Å", "moved_from_there_Å": 0.12, "initial-state_shift_in_r²SCAN_eV": 0.35, "of_which_the_change_from_the_perfect_film_eV": 0.56, "shift_with_the_hole_eV": {"r²SCAN": 0.32, "LAK": 0.3, "HSE06": 0.37}}], "other_atoms_within_4_Å": {"columns": "the atom (and its neighbours), its distance from the defect in Å, its initial-state shift in r²SCAN, and the change in that from the perfect film, in eV", "rows": ["O 165 (GaZn2) 1.62 0.03 0.40", "Ga 28 (4 O) 2.47 0.34 0.46", "O 128 (In2GaZn) 2.54 0.53 0.06", "Zn 71 (4 O) 2.56 0.41 0.41", "Zn 52 (4 O) 2.61 0.16 0.07", "Zn 67 (4 O) 2.69 0.74 0.23", "Ga 24 (4 O) 2.77 -0.15 0.20", "O 73 (Ga2Zn) 2.87 0.07 0.02", "O 137 (Ga2Zn) 3.01 0.39 0.03", "O 167 (InGaZn) 3.25 0.07 0.18", "O 157 (Ga2Zn) 3.38 0.14 0.05", "In 4 (5 O) 3.41 0.39 0.05", "O 121 (InGaZn) 3.44 -0.54 0.30", "O 86 (Ga2Zn) 3.53 0.11 0.23", "O 82 (Ga2Zn) 3.54 -0.12 0.13", "Ga 13 (4 O) 3.64 -0.01 0.03", "O 132 (In2Zn2) 3.68 0.19 0.03", "O 114 (Zn4) 3.80 0.38 0.11"]}, "initial-state_shifts_in_r²SCAN_of_the_cell's_95_O_other_than_a_hydroxyl's": {"mean_change_from_the_perfect_film_of_the_11_within_4_Å_eV": 0.14, "greatest_eV": {"here": 1.23, "at_the_same_sites_in_the_perfect_film": 1.16}, "number_over_+0.8_eV": {"here": 3, "at_the_same_sites_in_the_perfect_film": 2}}, "rough_addition_to_the_shifts_beside_the_defect_if_it_were_alone,_with_no_background_or_free_carriers,_as_a_point_charge_in_the_film's_calculated_static_permittivity_eV": 0.23, "mean_seconds_for_one_hole_on_16_vCPUs,_with_the_last_two_starting_from_r²SCAN's_orbitals": {"the start in PBEsol": 332, "r²SCAN": 537, "LAK": 488, "HSE06": 3374}, "run_times": ["r²SCAN ground state, with core levels and field gradients, in VASP, 2 runs (168 to 169 atoms): 535 to 660 s each on 16 vCPUs (AMD EPYC).", "single points with a core hole in r²SCAN, then LAK, then HSE06, in VASP, 2 runs (169 atoms): 4,159 to 5,306 s each on 16 vCPUs (AMD EPYC).", "LAK ground state, with core levels and field gradients, in VASP (169 atoms): 635 s on 16 vCPUs (AMD EPYC).", "HSE06 ground state, with core levels and field gradients, in VASP (169 atoms): 3,041 s on 16 vCPUs (Intel Xeon)."]}